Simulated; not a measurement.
{"step": "cyclo[CH(SiI)CHCHCHCH]* → (Cp)* + SiI*", "abbreviations": {"Cp": "cyclopentadienyl, C5H5"}, "face": "TaSi₂(10-12)", "about": "Part of a network of reactions for the thermal atomic layer deposition of TaSi2 on itself. The slab was cut from the crystal at rev-vdW-DF2's lattice (a = 4.800, c = 6.586 Å), and is 7.6 Å thick, with its lowest 52% of atoms held and Si outermost. In rev-vdW-DF2 it had the lowest surface energy of 24 endings of 6 low-index faces that aren't polar, each in its smallest cell, at chemical potentials midway between those of the film's equilibria with its two neighbouring solids. In rev-vdW-DF2's tests of this slab with Cl, CO and an adatom, a finer k-mesh than the energies' moved an energy of adsorption by up to 0.009 eV (0.6%), a wider cell (where the site was the same) by 0.01 eV (0.7%), and more held layers by 0.06 eV (3.8%), where the percentages are of those energies' mean size.", "method": "Plane-wave PAW DFT in our DFT code. rev-vdW-DF2 made the structures and vibrations, from starts that learned potentials proposed, and r²SCAN+rVV10, optB88-vdW and RPBE are single points on those structures. optB88-vdW is close kin to rev-vdW-DF2, so their agreement shows little, and RPBE has no dispersion, so it binds large fragments too weakly. A star marks what is adsorbed. Each fragment is alone in its cell on a clean face, where a film that grows is crowded and rough. Energies are electronic, with no zero-point energy unless they say so. The slab is Ta27Si60, with its lowest 45 atoms held, in a cell of 1.53 nm² by 25 Å, with a dipole correction. Its k-mesh is 2×2 shifted for structures and 3×3 shifted for energies, which are extrapolated from a Gaussian smearing of 0.2 eV. Each energy had a search for lower electronic states. rev-vdW-DF2's also tested for a magnet, and the other methods have spin only where it found one. Wavenumbers are with the slab held still, so by the reduced mass the stretch of a bond to one of its atoms is too low, by up to about half where that atom is much the lighter. Reactants and products are each at their lowest found, and apart, from runs that aren't among those timed here. Atoms count as bonded within 1.22 times the sum of their covalent radii plus 0.1 Å, and hollows of different stacking aren't told apart.", "search": "The learned potential PET-MAD began 18 scans and 40 guesses with the bonds half made, and refined the lowest, which it also tried at 24 other places. Another learned potential climbed from 32 copies of the lowest tops. DFT tried 2 of the lowest paths, and a lower one may exist. Moves between sites and conformers are taken to be faster than the step. One calculator jumped between all these structures, which is the likely cause of any warning on its trajectory's energy.", "known_errors": ["Against 15 barriers of small molecules on Ru, Rh, Ir and NiAl, derived from measurements (three are those of functionals that match molecular beams, one of them RPBE), the mean absolute error was 0.41 eV (46% of the mean size) in rev-vdW-DF2, 0.50 (55%) in r²SCAN+rVV10, 0.35 (39%) in optB88-vdW and 0.16 (18%) in RPBE. On average rev-vdW-DF2 put the 7 from the gas 0.56 eV (77%) too low, the 5 splittings on the surface 0.29 eV (31%) too low and the 3 recombinations 0.28 eV (22%) too high. In rev-vdW-DF2, 29 differences between them of over 0.2 eV (0.87 on average) were 58% off, and 86% had the right sign. So rev-vdW-DF2 missed our pass mark (0.2 eV and 25%, with differences under 50% off and 85% right in sign). RPBE met it. Trends between faces are barely tested. No measured case had a halogen, a precursor or a large ligand, or was on Mo or a silicide.", "A random 162 steps were searched again on PET-MAD alone, about three times as hard and from another seed. In rev-vdW-DF2 its top was over 0.1 eV lower (about 14% of a typical barrier) in 24, and that much higher in 11. Only 10 of the lower ones were converged saddles that lead to the products, and those were at most 0.5 eV lower.", "As a test of the program alone, VASP made r²SCAN+rVV10 single points on the same structures for 1099 steps of smaller fragments without spin. Its barriers differed from our DFT code's by a mean 0.004 eV (0.6% of their mean size), and by at most 0.03."], "outcome": "On the lowest proposed path DFT couldn't converge this step's saddle, so the barrier is only an estimate, which may be too high or too low. The top is no stationary point: DFT relaxed it with its reacting coordinates held where PET-MAD's path was highest, and with springs on any other bond within the adsorbate that was about to part. ", "reaction_energy_eV": {"rev-vdW-DF2": -0.05, "r²SCAN+rVV10": -0.11, "optB88-vdW": -0.04, "RPBE": -0.28, "signs": "agree"}, "in_rev-vdW-DF2": {"apart": {"cyclo[CH(SiI)CHCHCHCH]*": "I to 1 Si; Si to 2 Si and 2 Ta; C to 1 Si (×2); C to 1 Ta", "(Cp)*": "C to 1 Ta (×2); C to 1 Si", "SiI*": "Si to 2 Si and 2 Ta"}, "at_the_top": {"bonds_to_the_slab_Å": {"Si2–Ta(s)": [2.61, 2.62], "Si2–Si(s)": [2.63, 2.86], "C11–Si(s)": [2.02]}, "own_bonds_Å": {"I1–Si2": 2.57, "C3–C5": 1.4, "C5–C7": 1.43, "C7–C9": 1.39, "C3–C11": 1.47, "C9–C11": 1.48}, "bader_charge_e": -0.8, "bader_charges_e": {"I1": -0.41, "Si2": 0.15, "C3": -0.14, "C5": -0.04, "C7": -0.05, "C9": -0.13, "C11": -0.48}, "work_function_eV": {"clean": 4.94, "with_it": 4.62}, "d_band_centre_of_the_bonded_atoms_when_clean_eV": 0.62, "largest_move_of_a_slab_atom_Å": 0.16, "wavenumbers_cm-1": "8i 28 54 70 92 114 136 170 215 223 266 336 543 608 707 777 791 813 855 874 897 948 980 1044 1054 1081 1227 1276 1361 1376 1454 3033 3111 3121 3129 3158", "structure_Å": "I1 0.00 0.00 3.19; Si2 -1.28 -0.25 0.98; C3 -3.40 -0.25 2.40; H4 -2.79 0.51 2.89; C5 -3.45 -1.60 2.72; H6 -2.71 -2.14 3.31; C7 -4.62 -2.18 2.13; H8 -4.92 -3.22 2.21; C9 -5.33 -1.17 1.49; H10 -6.35 -1.24 1.14; C11 -4.56 0.09 1.57; H12 -5.10 1.02 1.77; Ta(s) -1.43 1.25 -1.16; Ta(s) -0.03 -1.69 -0.81; Si(s) -3.79 0.25 -0.29; Si(s) 0.96 0.73 0.01"}}, "run_times": ["a search for a fragment's poses with the learned potential PET-MAD (99 atoms): 870 s on 16 vCPUs (AMD EPYC).", "a search for a step's saddles with the learned potential PET-MAD (99 atoms): 1,019 s on 16 vCPUs (Intel Xeon).", "rev-vdW-DF2 search for a saddle and its ends in our DFT code, with the learned potential PET-MAD choosing the steps, 2 runs (99 atoms): 186 to 2,432 s each on 16 vCPUs (AMD EPYC).", "rev-vdW-DF2 relaxation of a slab in our DFT code (87 atoms): 36 s on 16 vCPUs (AMD EPYC).", "rev-vdW-DF2 single point on a slab in our DFT code, with a search for lower electronic states, 3 runs (87 to 99 atoms): 24 to 328 s each on 16 vCPUs (AMD EPYC).", "r²SCAN+rVV10 single point on a slab in our DFT code, with a search for lower electronic states, 2 runs (87 to 99 atoms): 135 to 392 s each on 16 vCPUs (AMD EPYC, Intel Xeon).", "optB88-vdW single point on a slab in our DFT code, with a search for lower electronic states, 2 runs (87 to 99 atoms): 43 to 75 s each on 16 vCPUs (AMD EPYC).", "RPBE single point on a slab in our DFT code, with a search for lower electronic states, 2 runs (87 to 99 atoms): 48 to 54 s each on 16 vCPUs (AMD EPYC).", "searches for saddles and their ends with a learned potential, and not DFT (99 atoms): 40 s on one shared H100.", "rev-vdW-DF2 force constants of an adsorbate by finite differences in our DFT code, 2 runs (99 atoms): 1,199 to 3,005 s each on 16 vCPUs (Intel Xeon)."]}